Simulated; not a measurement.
{"formula": "Na3Eu(PO4)2", "space_group": "C2/m", "property": "relaxed structure and formation energy", "method": {"name": "r²SCAN", "program": "dft", "known_error": "On oxides and halides in our tests, it missed measured formation enthalpies by 0.07 eV per atom and volumes by 1% on average. Its competing phases and elements may have used any of our builds. Put on one zero, their energies agreed within 0.13 meV per atom in nine of ten, but about one magnetic run in fifty ended in another state."}, "notes": ["A learned potential took the relaxation's first steps, and DFT finished it. No distortion of lower symmetry was looked for, except any that an order of spins or orbitals brings, so the crystal may be unstable against one.", "The hull is built from a list of measured and predicted phases of these elements, in the same method. Most of those were relaxed by a learned potential and then loosely by DFT, which in a few left the potential's cell as it was.", "A label such as Na1 counts that element's sites, in the structure's order.", "The formation energy is relative to bcc Na, distorted bcc Eu (antiferromagnetic in r²SCAN), black P (measured enthalpies usually start from red P or else from white P, which lies higher) and O₂ molecules.", "r²SCAN puts Eu's filled 4f levels too high, which narrows the gap of a compound of divalent Eu or closes it, and its volume can be 5% too small. It also binds trivalent Eu too weakly, by about 0.6 eV for each Eu atom beyond its usual error, in our test against measurement.", "Its gap is called direct or indirect in the zone of the magnetic cell, which is twice as large as the crystal's primitive cell and folds its bands.", "Beside the open 4f shell of trivalent Ce, Eu or Yb, the gap in r²SCAN usually opens at the 4f levels, and was 4 to 8 times too narrow in our tests on five oxides.", "r²SCAN can choose the wrong magnetic order, or give one to a crystal that really has none."], "caution": "Some of these results are doubtful; see the notes after them.", "structure": {"cell": {"a": 8.905, "b": 5.688, "c": 6.839, "beta": 93.41}, "sites": [["Na", "2a", 0, 0, 0], ["Na", "4i", 0.3217, 0, 0.1824], ["Eu", "2c", 0, 0, 0.5], ["P", "4i", 0.3442, 0, 0.7109], ["O", "4i", 0.2218, 0, 0.8583], ["O", "4i", 0.2685, 0, 0.5033], ["O", "8j", 0.053, 0.2807, 0.2583]], "relaxed_in": "r²SCAN", "before_relaxation": {"source": "a calculated one, made by putting other elements into a structure from the Materials Project or the Crystallography Open Database and relaxing it with the learned potential PET-OMat", "space_group": "C2/m", "cell": {"a": 9.047, "b": 5.72, "c": 7.208, "beta": 90.77}, "sites": [["Na", "2a", 0, 0, 0], ["Na", "4i", 0.3164, 0, 0.2074], ["Eu", "2c", 0, 0, 0.5], ["P", "4i", 0.3468, 0, 0.73], ["O", "4i", 0.241, 0, 0.8938], ["O", "4i", 0.2596, 0, 0.5424], ["O", "8j", 0.0501, 0.2785, 0.262]]}}, "values": {"formation_energy_eV_per_atom": -2.637, "energy_above_hull_meV_per_atom": 11, "cohesive_energy_eV_per_atom": 5.13, "band_gap_eV": 0.61, "gap_is_direct": false, "least_direct_gap_eV": 0.62, "density_g_per_cm3": 3.95, "volume_Å3_per_atom": 12.35, "magnetic_order": "antiferromagnetic", "kind_of_order_is_decided_in_this_method": false, "net_moment_μB_per_formula_unit": 0.0, "dimensions_of_bonding": 3, "is_polar": false, "nearest_neighbours_Å": {"P–O": 1.53, "Na–O": 2.25, "Eu–O": 2.37}, "neighbours": {"Na1": "6 O (2 at 2.25 and 4 at 2.41 Å) [NaO₆ octahedron, angles 80 to 100°]", "Na2": "8 O (4 at 2.27 to 2.44 and 4 at 2.88 to 2.95 Å) [2 more O at 3.51 Å]", "Eu": "6 O (4 at 2.37 and 2 at 2.39 Å) [EuO₆ octahedron, angles 76 to 104°; 2 more O at 3.05 Å]", "P": "4 O (1 at 1.53, 1 at 1.54 and 2 at 1.55 Å)", "O1": "1 P at 1.53 Å and 4 Na (1 at 2.25, 1 at 2.34 and 2 at 2.88 Å)", "O2": "1 P at 1.54 Å, 1 Na at 2.27 Å and 1 Eu at 2.39 Å", "O3": "1 P at 1.55 Å, 1 Eu at 2.37 Å and 3 Na (1 at 2.41, 1 at 2.44 and 1 at 2.95 Å)"}, "shortest_distances_of_other_pairs_Å": {"Na–P": 3.02, "Na–Na": 3.06, "Na–Eu": 3.42}, "lowest_mixture_of_other_formulas": [{"formula": "Na3PO4", "space_group": "P-42_1c", "share_of_atoms": 0.571, "formation_energy_eV_per_atom": -2.371, "structure_is_from": "the Materials Project"}, {"formula": "EuPO4", "space_group": "P2_1/c", "share_of_atoms": 0.429, "formation_energy_eV_per_atom": -2.972, "structure_is_from": "the Materials Project"}], "energy_above_that_mixture_meV_per_atom": -8}, "notes_on_the_results": {"notes": ["The lowest orders that were compared lie within 1 meV per magnetic atom of each other, so in this method the crystal would order only below about 10 K, if at all, unless other pairs of spins couple more strongly.", "Through its 6 O, Na1 shares faces with 2 Na, edges with 4 Na and 2 Eu, and corners with 6 P. Through its 8 O, Na2 shares faces with 1 Na and 1 Eu, edges with 4 Na and 3 P, and corners with 6 Na, 2 Eu and 2 P. Through its 6 O, Eu shares faces with 2 Na, edges with 2 Na, and corners with 4 Na and 6 P. Through its 4 O, P shares edges with 3 Na, and corners with 5 Na and 3 Eu.", "The crystal lies 11 meV per atom above another structure of this formula, one built by analogy with a form of K₃EuP₂O₈, in space group P2_1. That structure has a formation energy of −2.648 eV per atom and 12.2 Å³ per atom, and is listed with 28 atoms in its primitive cell. On its own mesh of k-points, that structure's gap is 0.5 eV in r²SCAN (a full calculation may find another magnetic order, and a gap that differs by about 1 eV).", "Its Eu has a moment of about 6 μB, which marks it as trivalent, or nearly so. The real trivalent ion has no moment in its ground state, since its orbital moment, which is left out here, cancels its spin. r²SCAN also puts its one empty majority-spin 4f level at or just above the Fermi level, which closes any real gap or makes it far too narrow.", "The magnetic order is undecided, since the lowest states are too close to rank with confidence.", "The gap depends on the order: in r²SCAN and on the same k-points, another state, with a net moment of 6.0 μB per formula unit, has a gap that is 0.19 eV narrower."]}, "run_times": {"relaxation_and_ground_state": ["The learned potential PET-OMat, first guess at the structure, which DFT may not use (14 atoms): 11 s on 4 vCPUs (AMD EPYC).", "r²SCAN single point, 5 runs (14 atoms, spin-polarised): from 15 s (72 k-points, light settings) to 37 s (96 k-points, light settings) on 4 vCPUs (Intel Xeon), summing to 2.2 min.", "r²SCAN single point, 9 runs (spin-polarised): from 7 s (14 atoms, 128 k-points, light settings) to 52 s (28 atoms, 144 k-points) on 16 vCPUs, summing to 2.7 min.", "r²SCAN relaxation (14 atoms, 100 k-points, spin-polarised, 8 steps): 48 s on 16 vCPUs (Intel Xeon).", "r²SCAN single point with band energies, 2 runs (28 atoms, 144 k-points, spin-polarised): 31 s (bands at 30 k-points) and 47 s (bands at 185 k-points) on 16 vCPUs (AMD EPYC).", "Together these used 86 vCPU-minutes."]}}